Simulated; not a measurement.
{"material": "amorphous Er₀.₆Nb₀.₄O₁.₉ on GaN", "family": "amorphous insulators on GaN and silicon carbide", "design": {"channel": "GaN", "host": "Er", "guest": "Nb", "share": 0.4, "nitrogen": 0}, "what": "one periodic stack of amorphous Er₀.₆Nb₀.₄O₁.₉ and GaN(0001), with two interfaces", "formula": "Er22Ga120Nb14H18N120O77", "method": "Quenched from the melt with the learned potential PET-MAD, and partly relaxed in r²SCAN (our DFT code) with the channel's inner planes held. The barriers use this stack's line-up, HSE06 edges for the channel, and dielectric-dependent PBE0 edges for the vibrating glass. The channel is two mirrored halves, whose backs are capped with hydrogen and face each other across a gap.", "check_against_measurements": {"summary": "Barriers for holes were compared with 18 photoemission values from three groups, mostly of simple oxides on GaN. A change of insulator within one group's values was 0.63 eV off, against 1.03 eV for predicting no change, but among the metal oxides alone it was hardly better than predicting no change. Barriers for electrons failed the same check (1.6 eV off, no better than no change), and oxynitrides, the interface's own dipole and the other properties are unchecked.", "properties": {"barrier for holes": {"bar": "missed, with an error in a change of 0.63 eV, where 0.5 was allowed and predicting no change gives 1.03", "least_change_taken_as_resolved": "0.65 eV"}}, "failed": {"barrier for electrons": "an error in a change of 1.63 eV, against a bar of 0.50 and 1.60 for predicting no change"}}, "known_limit": "Against 12 measured cases on GaN and SiC, ten of this method's conduction edges were within about 0.8 eV, as often high as low. MgO's was about 3 eV too low, and that of an oxide of Al and Ti 1.5 eV too high. So a change in the barrier for electrons between insulators was no better than predicting none. Where our DFT code holds a lanthanide's 4f shell in the core, it uses pslibrary's PAW files with an added f projector. That projector was set by agreement with VASP, so a repeat in VASP isn't wholly independent.", "caveats": ["The learned potential treated Er as Y. DFT has Er with its 4f shell in the core, so the edges leave out any 4f levels.", "By our own rule, a cell is partly crystallised if its cations' strongest Bragg peak is over half a perfect crystal's. Glassy ones have 0.15 to 0.4 of it, and some lie between.", "The hybrid's gaps of these glasses can miss those of real films by about 2 eV either way. Silica's is 9.9 eV against a measured 8.9 (Afanas'ev and Stesmans, 2000), and MgO's barriers on GaN are 2.3 eV for holes and 0.1 for electrons, against a measured 1.2 and 2.8 (Supardan and colleagues, 2019)."], "quench_ps": 13.8, "partly_crystallised": false, "strongest_bragg_peak_of_the_cations": 0.276, "barriers_ev": {"electrons": 0.985, "holes": 1.231}, "r2scan_gap_at_one_k_point_ev": 2.391, "largest_force_left_ev_angstrom": 0.35, "structure_from_learned_potential": {"lattice_angstrom": [[9.567, 5.524, 0.0], [-9.567, 5.524, 0.0], [0.0, 0.0, 45.741]], "sites_fractional": [["Ga", 0.9981, 0.4993, 0.6121], ["Ga", 0.1681, 0.8305, 0.6121], ["Ga", 0.002, 0.008, 0.6162], ["Ga", 0.1749, 0.3412, 0.6123], ["Ga", 0.3356, 0.6699, 0.6145], ["Ga", 0.331, 0.1724, 0.6096], ["Ga", 0.5048, 0.5088, 0.6128], ["Ga", 0.6677, 0.8433, 0.6143], ["Ga", 0.4976, 0.0052, 0.6132], ["Ga", 0.6625, 0.3366, 0.6156], ["Ga", 0.8373, 0.6772, 0.6158], ["Ga", 0.835, 0.1696, 0.6121], ["N", 0.1675, 0.6643, 0.5987], ["N", 0.3315, 0.0016, 0.5989], ["N", 0.1634, 0.1705, 0.5985], ["N", 0.3386, 0.5079, 0.5988], ["N", 0.4979, 0.8382, 0.6002], ["N", 0.5016, 0.341, 0.5988], ["N", 0.6707, 0.676, 0.6], ["N", 0.8361, 0.0031, 0.5993], ["N", 0.6665, 0.1716, 0.6], ["N", 0.8313, 0.504, 0.6015], ["N", 0.0053, 0.8415, 0.6004], ["N", 0.0035, 0.3363, 0.5991], ["Ga", 0.1674, 0.6662, 0.5563], ["Ga", 0.3331, 0.9995, 0.5562], ["Ga", 0.1649, 0.1663, 0.5563], ["Ga", 0.3342, 0.5013, 0.5564], ["Ga", 0.4998, 0.8337, 0.5571], ["Ga", 0.5013, 0.3352, 0.5564], ["Ga", 0.6678, 0.6684, 0.5573], ["Ga", 0.8343, 0.9999, 0.5569], ["Ga", 0.6665, 0.1675, 0.557], ["Ga", 0.8325, 0.5007, 0.5576], ["Ga", 0.0004, 0.8348, 0.5575], ["Ga", 0.0008, 0.3336, 0.5564], ["N", 0.0, 0.5, 0.5426], ["N", 0.1667, 0.8333, 0.5426], ["N", 0.0, 0.0, 0.5426], ["N", 0.1667, 0.3333, 0.5426], ["N", 0.3333, 0.6667, 0.5426], ["N", 0.3333, 0.1667, 0.5426], ["N", 0.5, 0.5, 0.5426], ["N", 0.6667, 0.8333, 0.5426], ["N", 0.5, 0.0, 0.5426], ["N", 0.6667, 0.3333, 0.5426], ["N", 0.8333, 0.6667, 0.5426], ["N", 0.8333, 0.1667, 0.5426], ["Ga", 0.0, 0.5, 0.4998], ["Ga", 0.1667, 0.8333, 0.4998], ["Ga", 0.0, 0.0, 0.4998], ["Ga", 0.1667, 0.3333, 0.4998], ["Ga", 0.3333, 0.6667, 0.4998], ["Ga", 0.3333, 0.1667, 0.4998], ["Ga", 0.5, 0.5, 0.4998], ["Ga", 0.6667, 0.8333, 0.4998], ["Ga", 0.5, 0.0, 0.4998], ["Ga", 0.6667, 0.3333, 0.4998], ["Ga", 0.8333, 0.6667, 0.4998], ["Ga", 0.8333, 0.1667, 0.4998], ["N", 0.1667, 0.6667, 0.4858], ["N", 0.3333, 1.0, 0.4858], ["N", 0.1667, 0.1667, 0.4858], ["N", 0.3333, 0.5, 0.4858], ["N", 0.5, 0.8333, 0.4858], ["N", 0.5, 0.3333, 0.4858], ["N", 0.6667, 0.6667, 0.4858], ["N", 0.8333, 1.0, 0.4858], ["N", 0.6667, 0.1667, 0.4858], ["N", 0.8333, 0.5, 0.4858], ["N", 0.0, 0.8333, 0.4858], ["N", 1.0, 0.3333, 0.4858], ["Ga", 0.1667, 0.6667, 0.4431], ["Ga", 0.3333, 1.0, 0.4431], ["Ga", 0.1667, 0.1667, 0.4431], ["Ga", 0.3333, 0.5, 0.4431], ["Ga", 0.5, 0.8333, 0.4431], ["Ga", 0.5, 0.3333, 0.4431], ["Ga", 0.6667, 0.6667, 0.4431], ["Ga", 0.8333, 1.0, 0.4431], ["Ga", 0.6667, 0.1667, 0.4431], ["Ga", 0.8333, 0.5, 0.4431], ["Ga", 0.0, 0.8333, 0.4431], ["Ga", 1.0, 0.3333, 0.4431], ["N", 0.0, 0.5, 0.4291], ["N", 0.1667, 0.8333, 0.4291], ["N", 0.0, 0.0, 0.4291], ["N", 0.1667, 0.3333, 0.4291], ["N", 0.3333, 0.6667, 0.4291], ["N", 0.3333, 0.1667, 0.4291], ["N", 0.5, 0.5, 0.4291], ["N", 0.6667, 0.8333, 0.4291], ["N", 0.5, 0.0, 0.4291], ["N", 0.6667, 0.3333, 0.4291], ["N", 0.8333, 0.6667, 0.4291], ["N", 0.8333, 0.1667, 0.4291], ["Ga", 0.0, 0.5, 0.3863], ["Ga", 0.1667, 0.8333, 0.3863], ["Ga", 0.0, 0.0, 0.3863], ["Ga", 0.1667, 0.3333, 0.3863], ["Ga", 0.3333, 0.6667, 0.3863], ["Ga", 0.3333, 0.1667, 0.3863], ["Ga", 0.5, 0.5, 0.3863], ["Ga", 0.6667, 0.8333, 0.3863], ["Ga", 0.5, 0.0, 0.3863], ["Ga", 0.6667, 0.3333, 0.3863], ["Ga", 0.8333, 0.6667, 0.3863], ["Ga", 0.8333, 0.1667, 0.3863], ["N", 0.1667, 0.6667, 0.3723], ["N", 0.3333, 1.0, 0.3723], ["N", 0.1667, 0.1667, 0.3723], ["N", 0.3333, 0.5, 0.3723], ["N", 0.5, 0.8333, 0.3723], ["N", 0.5, 0.3333, 0.3723], ["N", 0.6667, 0.6667, 0.3723], ["N", 0.8333, 1.0, 0.3723], ["N", 0.6667, 0.1667, 0.3723], ["N", 0.8333, 0.5, 0.3723], ["N", 0.0, 0.8333, 0.3723], ["N", 1.0, 0.3333, 0.3723], ["H", 0.3333, 1.0, 0.35], ["H", 0.1667, 0.1667, 0.35], ["H", 0.3333, 0.5, 0.35], ["H", 0.5, 0.8333, 0.35], ["H", 0.6667, 0.6667, 0.35], ["H", 0.6667, 0.1667, 0.35], ["H", 0.8333, 0.5, 0.35], ["H", 0.0, 0.8333, 0.35], ["H", 1.0, 0.3333, 0.35], ["Ga", 0.994, 0.4994, 0.0002], ["Ga", 0.1643, 0.8332, 0.0074], ["Ga", 0.9983, 0.004, 0.0004], ["Ga", 0.1638, 0.335, 0.0003], ["Ga", 0.3277, 0.6635, 0.9979], ["Ga", 0.3317, 0.1706, 0.9988], ["Ga", 0.4987, 0.4984, 0.9989], ["Ga", 0.6602, 0.833, 0.9996], ["Ga", 0.5015, 0.0003, 0.9983], ["Ga", 0.6638, 0.333, 0.9997], ["Ga", 0.8293, 0.6708, 0.0011], ["Ga", 0.831, 0.1677, 0.9994], ["N", 0.1637, 0.6656, 0.0144], ["N", 0.3334, 0.002, 0.0125], ["N", 0.166, 0.1684, 0.0143], ["N", 0.3332, 0.5016, 0.0133], ["N", 0.4922, 0.8313, 0.0135], ["N", 0.4979, 0.3321, 0.0143], ["N", 0.6612, 0.667, 0.0142], ["N", 0.8291, 0.0, 0.0139], ["N", 0.6634, 0.1665, 0.0139], ["N", 0.8284, 0.5018, 0.0141], ["N", 0.9991, 0.8367, 0.015], ["N", 0.996, 0.3341, 0.0143], ["Ga", 0.1669, 0.6647, 0.0574], ["Ga", 0.336, 0.0027, 0.0568], ["Ga", 0.1671, 0.1672, 0.0566], ["Ga", 0.334, 0.5004, 0.0561], ["Ga", 0.4988, 0.8329, 0.0561], ["Ga", 0.5003, 0.3338, 0.0565], ["Ga", 0.6651, 0.6664, 0.0566], ["Ga", 0.8324, 0.0001, 0.0564], ["Ga", 0.6666, 0.1668, 0.0564], ["Ga", 0.8325, 0.4998, 0.0566], ["Ga", 0.9984, 0.8339, 0.0578], ["Ga", 0.9992, 0.3327, 0.0566], ["N", 0.0, 0.5, 0.0708], ["N", 0.1667, 0.8333, 0.0708], ["N", 0.0, 0.0, 0.0708], ["N", 0.1667, 0.3333, 0.0708], ["N", 0.3333, 0.6667, 0.0708], ["N", 0.3333, 0.1667, 0.0708], ["N", 0.5, 0.5, 0.0708], ["N", 0.6667, 0.8333, 0.0708], ["N", 0.5, 0.0, 0.0708], ["N", 0.6667, 0.3333, 0.0708], ["N", 0.8333, 0.6667, 0.0708], ["N", 0.8333, 0.1667, 0.0708], ["Ga", 0.0, 0.5, 0.1136], ["Ga", 0.1667, 0.8333, 0.1136], ["Ga", 0.0, 0.0, 0.1136], ["Ga", 0.1667, 0.3333, 0.1136], ["Ga", 0.3333, 0.6667, 0.1136], ["Ga", 0.3333, 0.1667, 0.1136], ["Ga", 0.5, 0.5, 0.1136], ["Ga", 0.6667, 0.8333, 0.1136], ["Ga", 0.5, 0.0, 0.1136], ["Ga", 0.6667, 0.3333, 0.1136], ["Ga", 0.8333, 0.6667, 0.1136], ["Ga", 0.8333, 0.1667, 0.1136], ["N", 0.1667, 0.6667, 0.1276], ["N", 0.3333, 1.0, 0.1276], ["N", 0.1667, 0.1667, 0.1276], ["N", 0.3333, 0.5, 0.1276], ["N", 0.5, 0.8333, 0.1276], ["N", 0.5, 0.3333, 0.1276], ["N", 0.6667, 0.6667, 0.1276], ["N", 0.8333, 1.0, 0.1276], ["N", 0.6667, 0.1667, 0.1276], ["N", 0.8333, 0.5, 0.1276], ["N", 0.0, 0.8333, 0.1276], ["N", 1.0, 0.3333, 0.1276], ["Ga", 0.1667, 0.6667, 0.1703], ["Ga", 0.3333, 1.0, 0.1703], ["Ga", 0.1667, 0.1667, 0.1703], ["Ga", 0.3333, 0.5, 0.1703], ["Ga", 0.5, 0.8333, 0.1703], ["Ga", 0.5, 0.3333, 0.1703], ["Ga", 0.6667, 0.6667, 0.1703], ["Ga", 0.8333, 1.0, 0.1703], ["Ga", 0.6667, 0.1667, 0.1703], ["Ga", 0.8333, 0.5, 0.1703], ["Ga", 0.0, 0.8333, 0.1703], ["Ga", 1.0, 0.3333, 0.1703], ["N", 0.0, 0.5, 0.1843], ["N", 0.1667, 0.8333, 0.1843], ["N", 0.0, 0.0, 0.1843], ["N", 0.1667, 0.3333, 0.1843], ["N", 0.3333, 0.6667, 0.1843], ["N", 0.3333, 0.1667, 0.1843], ["N", 0.5, 0.5, 0.1843], ["N", 0.6667, 0.8333, 0.1843], ["N", 0.5, 0.0, 0.1843], ["N", 0.6667, 0.3333, 0.1843], ["N", 0.8333, 0.6667, 0.1843], ["N", 0.8333, 0.1667, 0.1843], ["Ga", 0.0, 0.5, 0.2271], ["Ga", 0.1667, 0.8333, 0.2271], ["Ga", 0.0, 0.0, 0.2271], ["Ga", 0.1667, 0.3333, 0.2271], ["Ga", 0.3333, 0.6667, 0.2271], ["Ga", 0.3333, 0.1667, 0.2271], ["Ga", 0.5, 0.5, 0.2271], ["Ga", 0.6667, 0.8333, 0.2271], ["Ga", 0.5, 0.0, 0.2271], ["Ga", 0.6667, 0.3333, 0.2271], ["Ga", 0.8333, 0.6667, 0.2271], ["Ga", 0.8333, 0.1667, 0.2271], ["N", 0.1667, 0.6667, 0.2411], ["N", 0.3333, 1.0, 0.2411], ["N", 0.1667, 0.1667, 0.2411], ["N", 0.3333, 0.5, 0.2411], ["N", 0.5, 0.8333, 0.2411], ["N", 0.5, 0.3333, 0.2411], ["N", 0.6667, 0.6667, 0.2411], ["N", 0.8333, 1.0, 0.2411], ["N", 0.6667, 0.1667, 0.2411], ["N", 0.8333, 0.5, 0.2411], ["N", 0.0, 0.8333, 0.2411], ["N", 1.0, 0.3333, 0.2411], ["H", 0.3333, 1.0, 0.2634], ["H", 0.1667, 0.1667, 0.2634], ["H", 0.3333, 0.5, 0.2634], ["H", 0.5, 0.8333, 0.2634], ["H", 0.6667, 0.6667, 0.2634], ["H", 0.6667, 0.1667, 0.2634], ["H", 0.8333, 0.5, 0.2634], ["H", 0.0, 0.8333, 0.2634], ["H", 1.0, 0.3333, 0.2634], ["O", 0.9902, 0.515, 0.9609], ["Er", 0.2685, 0.2279, 0.7992], ["Er", 0.9238, 0.6561, 0.7409], ["O", 0.1528, 0.3367, 0.9609], ["Nb", 0.0588, 0.8775, 0.7915], ["O", 0.1894, 0.4874, 0.7009], ["Er", 0.8257, 0.86, 0.9346], ["O", 0.3247, 0.1737, 0.6493], ["O", 0.0166, 0.032, 0.657], ["O", 0.9674, 0.8594, 0.829], ["O", 0.0216, 0.5954, 0.8991], ["O", 0.6989, 0.1693, 0.7619], ["O", 0.646, 0.8292, 0.9599], ["Er", 0.0251, 0.2227, 0.6783], ["Nb", 0.4999, 0.3299, 0.9336], ["O", 0.2003, 0.572, 0.7829], ["O", 0.6141, 0.3079, 0.655], ["O", 0.2693, 0.5994, 0.8919], ["Er", 0.4724, 0.7997, 0.9301], ["O", 0.766, 0.9555, 0.7802], ["O", 0.582, 0.5176, 0.7986], ["Nb", 0.3554, 0.5722, 0.7969], ["O", 0.3818, 0.8651, 0.8894], ["Er", 0.2917, 0.406, 0.8728], ["O", 0.1648, 0.8995, 0.874], ["O", 0.2179, 0.1521, 0.8544], ["O", 0.2993, 0.407, 0.7669], ["O", 0.2843, 0.4204, 0.8241], ["O", 0.4222, 0.2428, 0.7644], ["Nb", 0.6697, 0.1443, 0.9322], ["O", 0.8815, 0.8003, 0.7107], ["O", 0.7113, 0.7858, 0.8528], ["Er", 0.6996, 0.7498, 0.8047], ["O", 0.9847, 0.2932, 0.7921], ["O", 0.959, 0.0913, 0.8427], ["O", 0.9312, 0.4493, 0.7515], ["O", 0.7115, 0.9325, 0.7147], ["Nb", 0.8897, 0.1139, 0.8081], ["O", 0.453, 0.2441, 0.8256], ["Er", 0.1219, 0.4745, 0.9306], ["O", 0.6401, 0.2712, 0.8608], ["O", 0.009, 0.4909, 0.6535], ["Er", 0.6751, 0.0541, 0.6805], ["O", 0.4391, 0.9552, 0.7658], ["O", 0.4548, 0.9962, 0.8393], ["O", 0.5271, 0.4875, 0.8591], ["O", 0.5191, 0.001, 0.9577], ["O", 0.5162, 0.6746, 0.7688], ["O", 0.4982, 0.616, 0.7087], ["Er", 0.5792, 0.8886, 0.753], ["O", 0.8522, 0.7187, 0.6546], ["Nb", 0.4498, 0.1607, 0.6739], ["Nb", 0.0538, 0.9868, 0.8628], ["Nb", 0.6772, 0.6439, 0.8809], ["O", 0.9307, 0.3793, 0.8487], ["Nb", 0.1906, 0.7154, 0.8774], ["O", 0.6591, 0.0091, 0.906], ["O", 0.1247, 0.3167, 0.9024], ["O", 0.3364, 0.1837, 0.9585], ["O", 0.4849, 0.025, 0.6548], ["O", 0.6505, 0.4643, 0.908], ["O", 0.3817, 0.345, 0.7015], ["O", 0.841, 0.7019, 0.9619], ["Er", 0.6975, 0.7413, 0.6818], ["O", 0.0336, 0.6982, 0.786], ["O", 0.0969, 0.9178, 0.7482], ["O", 0.808, 0.1682, 0.9594], ["Nb", 0.3663, 0.4819, 0.6819], ["Er", 0.9861, 0.4954, 0.8056], ["Nb", 0.1513, 0.6243, 0.675], ["Er", 0.3294, 0.0419, 0.7433], ["Er", 0.5475, 0.1219, 0.8014], ["O", 0.3242, 0.658, 0.6563], ["O", 0.7312, 0.3744, 0.8049], ["Er", 0.5666, 0.9033, 0.8567], ["O", 0.5078, 0.4677, 0.9593], ["O", 0.0355, 0.0692, 0.7874], ["Er", 0.9179, 0.9714, 0.7423], ["O", 0.5629, 0.1697, 0.7104], ["O", 0.8441, 0.1734, 0.6519], ["O", 0.8466, 0.7207, 0.9018], ["O", 0.6604, 0.8745, 0.6538], ["O", 0.8527, 0.7723, 0.7722], ["O", 0.5855, 0.706, 0.9052], ["O", 0.998, 0.0103, 0.9608], ["Nb", 0.8155, 0.3998, 0.873], ["O", 0.5115, 0.5432, 0.6534], ["O", 0.787, 0.5462, 0.853], ["Nb", 0.7496, 0.3038, 0.7338], ["Er", 0.3957, 0.0964, 0.8713], ["O", 0.359, 0.2883, 0.9046], ["Er", 0.8486, 0.5507, 0.9343], ["Nb", 0.618, 0.4187, 0.8278], ["O", 0.519, 0.1705, 0.9144], ["Er", 0.5041, 0.4566, 0.7456], ["O", 0.15, 0.6576, 0.8405], ["O", 0.6606, 0.3271, 0.9586], ["O", 0.2447, 0.0089, 0.7977], ["O", 0.7114, 0.0688, 0.8234], ["O", 0.472, 0.7243, 0.8224], ["O", 0.708, 0.4616, 0.7333], ["Er", 0.1523, 0.1802, 0.9325], ["O", 0.8444, 0.2585, 0.7065], ["O", 0.9964, 0.0064, 0.8996], ["O", 0.0849, 0.6912, 0.7056], ["O", 0.2107, 0.3602, 0.6527], ["Er", 0.0596, 0.8758, 0.6794], ["O", 0.1635, 0.7859, 0.6521], ["O", 0.3048, 0.655, 0.9578], ["Er", 0.0997, 0.3836, 0.7465], ["O", 0.2829, 0.0255, 0.6967], ["O", 0.042, 0.1844, 0.7246], ["O", 0.8183, 0.3283, 0.9109]]}, "structure_after_r2scan": {"lattice_angstrom": [[9.567, 5.524, 0.0], [-9.567, 5.524, 0.0], [0.0, 0.0, 45.741]], "sites_fractional": [["Ga", 0.9973, 0.4966, 0.6116], ["Ga", 0.1683, 0.8278, 0.6127], ["Ga", 0.0039, 0.0026, 0.6161], ["Ga", 0.1759, 0.3394, 0.6131], ["Ga", 0.3339, 0.6665, 0.614], ["Ga", 0.3337, 0.1706, 0.6116], ["Ga", 0.5055, 0.5075, 0.6138], ["Ga", 0.6701, 0.841, 0.614], ["Ga", 0.501, 0.0006, 0.6129], ["Ga", 0.6633, 0.3313, 0.6159], ["Ga", 0.8377, 0.674, 0.6157], ["Ga", 0.8398, 0.1677, 0.6134], ["N", 0.1671, 0.6623, 0.5986], ["N", 0.3338, 0.9997, 0.5996], ["N", 0.1664, 0.1688, 0.5993], ["N", 0.3393, 0.5053, 0.5991], ["N", 0.4986, 0.8336, 0.5999], ["N", 0.5028, 0.3393, 0.5996], ["N", 0.6711, 0.6732, 0.6], ["N", 0.8393, 0.0017, 0.5994], ["N", 0.6702, 0.1679, 0.6003], ["N", 0.8303, 0.5005, 0.6012], ["N", 0.0061, 0.8377, 0.6001], ["N", 0.0054, 0.3346, 0.5992], ["Ga", 0.1672, 0.6662, 0.5563], ["Ga", 0.3332, 0.9996, 0.5567], ["Ga", 0.1655, 0.1663, 0.5568], ["Ga", 0.3343, 0.5008, 0.5566], ["Ga", 0.4998, 0.8331, 0.5569], ["Ga", 0.5011, 0.335, 0.5569], ["Ga", 0.6676, 0.6678, 0.5573], ["Ga", 0.8347, 0.0, 0.5571], ["Ga", 0.6675, 0.1673, 0.5572], ["Ga", 0.8319, 0.5003, 0.5576], ["Ga", 0.0005, 0.8345, 0.5574], ["Ga", 0.0009, 0.3331, 0.5566], ["N", 0.0, 0.5, 0.5426], ["N", 0.1667, 0.8333, 0.5426], ["N", 0.0, 0.0, 0.5426], ["N", 0.1667, 0.3333, 0.5426], ["N", 0.3333, 0.6667, 0.5426], ["N", 0.3333, 0.1667, 0.5426], ["N", 0.5, 0.5, 0.5426], ["N", 0.6667, 0.8333, 0.5426], ["N", 0.5, 0.0, 0.5426], ["N", 0.6667, 0.3333, 0.5426], ["N", 0.8333, 0.6667, 0.5426], ["N", 0.8333, 0.1667, 0.5426], ["Ga", 0.0, 0.5, 0.4998], ["Ga", 0.1667, 0.8333, 0.4998], ["Ga", 0.0, 0.0, 0.4998], ["Ga", 0.1667, 0.3333, 0.4998], ["Ga", 0.3333, 0.6667, 0.4998], ["Ga", 0.3333, 0.1667, 0.4998], ["Ga", 0.5, 0.5, 0.4998], ["Ga", 0.6667, 0.8333, 0.4998], ["Ga", 0.5, 0.0, 0.4998], ["Ga", 0.6667, 0.3333, 0.4998], ["Ga", 0.8333, 0.6667, 0.4998], ["Ga", 0.8333, 0.1667, 0.4998], ["N", 0.1667, 0.6667, 0.4858], ["N", 0.3333, 1.0, 0.4858], ["N", 0.1667, 0.1667, 0.4858], ["N", 0.3333, 0.5, 0.4858], ["N", 0.5, 0.8333, 0.4858], ["N", 0.5, 0.3333, 0.4858], ["N", 0.6667, 0.6667, 0.4858], ["N", 0.8333, 1.0, 0.4858], ["N", 0.6667, 0.1667, 0.4858], ["N", 0.8333, 0.5, 0.4858], ["N", 0.0, 0.8333, 0.4858], ["N", 1.0, 0.3333, 0.4858], ["Ga", 0.1667, 0.6667, 0.4431], ["Ga", 0.3333, 1.0, 0.4431], ["Ga", 0.1667, 0.1667, 0.4431], ["Ga", 0.3333, 0.5, 0.4431], ["Ga", 0.5, 0.8333, 0.4431], ["Ga", 0.5, 0.3333, 0.4431], ["Ga", 0.6667, 0.6667, 0.4431], ["Ga", 0.8333, 1.0, 0.4431], ["Ga", 0.6667, 0.1667, 0.4431], ["Ga", 0.8333, 0.5, 0.4431], ["Ga", 0.0, 0.8333, 0.4431], ["Ga", 1.0, 0.3333, 0.4431], ["N", 0.0, 0.5, 0.4291], ["N", 0.1667, 0.8333, 0.4291], ["N", 0.0, 0.0, 0.4291], ["N", 0.1667, 0.3333, 0.4291], ["N", 0.3333, 0.6667, 0.4291], ["N", 0.3333, 0.1667, 0.4291], ["N", 0.5, 0.5, 0.4291], ["N", 0.6667, 0.8333, 0.4291], ["N", 0.5, 0.0, 0.4291], ["N", 0.6667, 0.3333, 0.4291], ["N", 0.8333, 0.6667, 0.4291], ["N", 0.8333, 0.1667, 0.4291], ["Ga", 0.0, 0.5, 0.3863], ["Ga", 0.1667, 0.8333, 0.3863], ["Ga", 0.0, 0.0, 0.3863], ["Ga", 0.1667, 0.3333, 0.3863], ["Ga", 0.3333, 0.6667, 0.3863], ["Ga", 0.3333, 0.1667, 0.3863], ["Ga", 0.5, 0.5, 0.3863], ["Ga", 0.6667, 0.8333, 0.3863], ["Ga", 0.5, 0.0, 0.3863], ["Ga", 0.6667, 0.3333, 0.3863], ["Ga", 0.8333, 0.6667, 0.3863], ["Ga", 0.8333, 0.1667, 0.3863], ["N", 0.1667, 0.6667, 0.3723], ["N", 0.3333, 1.0, 0.3723], ["N", 0.1667, 0.1667, 0.3723], ["N", 0.3333, 0.5, 0.3723], ["N", 0.5, 0.8333, 0.3723], ["N", 0.5, 0.3333, 0.3723], ["N", 0.6667, 0.6667, 0.3723], ["N", 0.8333, 1.0, 0.3723], ["N", 0.6667, 0.1667, 0.3723], ["N", 0.8333, 0.5, 0.3723], ["N", 0.0, 0.8333, 0.3723], ["N", 1.0, 0.3333, 0.3723], ["H", 0.3333, 1.0, 0.35], ["H", 0.1667, 0.1667, 0.35], ["H", 0.3333, 0.5, 0.35], ["H", 0.5, 0.8333, 0.35], ["H", 0.6667, 0.6667, 0.35], ["H", 0.6667, 0.1667, 0.35], ["H", 0.8333, 0.5, 0.35], ["H", 0.0, 0.8333, 0.35], ["H", 1.0, 0.3333, 0.35], ["Ga", 0.9946, 0.497, 0.9991], ["Ga", 0.1645, 0.8316, 0.0067], ["Ga", 0.9985, 0.0023, 0.0001], ["Ga", 0.1641, 0.3334, 0.0002], ["Ga", 0.3297, 0.6623, 0.9971], ["Ga", 0.3309, 0.1684, 0.9991], ["Ga", 0.4984, 0.4966, 0.9995], ["Ga", 0.6635, 0.8315, 0.9986], ["Ga", 0.5017, 0.9978, 0.9982], ["Ga", 0.6636, 0.331, 0.9994], ["Ga", 0.831, 0.6672, 0.9998], ["Ga", 0.8309, 0.1666, 0.9993], ["N", 0.1647, 0.664, 0.0135], ["N", 0.334, 0.0002, 0.0125], ["N", 0.1655, 0.1667, 0.0143], ["N", 0.3331, 0.5004, 0.0134], ["N", 0.4952, 0.8295, 0.0129], ["N", 0.4983, 0.3303, 0.0144], ["N", 0.6641, 0.6656, 0.0136], ["N", 0.8298, 0.9991, 0.0136], ["N", 0.6631, 0.1648, 0.0138], ["N", 0.8297, 0.4994, 0.0135], ["N", 0.9988, 0.8342, 0.0145], ["N", 0.9963, 0.3328, 0.0141], ["Ga", 0.1668, 0.6642, 0.0569], ["Ga", 0.3359, 0.0023, 0.0567], ["Ga", 0.1668, 0.1671, 0.0566], ["Ga", 0.3337, 0.5003, 0.0561], ["Ga", 0.4994, 0.8325, 0.0557], ["Ga", 0.5003, 0.3334, 0.0565], ["Ga", 0.6658, 0.6665, 0.0562], ["Ga", 0.8322, 1.0, 0.0562], ["Ga", 0.6665, 0.1667, 0.0563], ["Ga", 0.8325, 0.4996, 0.0562], ["Ga", 0.9981, 0.8335, 0.0574], ["Ga", 0.9992, 0.3328, 0.0564], ["N", 0.0, 0.5, 0.0708], ["N", 0.1667, 0.8333, 0.0708], ["N", 0.0, 0.0, 0.0708], ["N", 0.1667, 0.3333, 0.0708], ["N", 0.3333, 0.6667, 0.0708], ["N", 0.3333, 0.1667, 0.0708], ["N", 0.5, 0.5, 0.0708], ["N", 0.6667, 0.8333, 0.0708], ["N", 0.5, 0.0, 0.0708], ["N", 0.6667, 0.3333, 0.0708], ["N", 0.8333, 0.6667, 0.0708], ["N", 0.8333, 0.1667, 0.0708], ["Ga", 0.0, 0.5, 0.1136], ["Ga", 0.1667, 0.8333, 0.1136], ["Ga", 0.0, 0.0, 0.1136], ["Ga", 0.1667, 0.3333, 0.1136], ["Ga", 0.3333, 0.6667, 0.1136], ["Ga", 0.3333, 0.1667, 0.1136], ["Ga", 0.5, 0.5, 0.1136], ["Ga", 0.6667, 0.8333, 0.1136], ["Ga", 0.5, 0.0, 0.1136], ["Ga", 0.6667, 0.3333, 0.1136], ["Ga", 0.8333, 0.6667, 0.1136], ["Ga", 0.8333, 0.1667, 0.1136], ["N", 0.1667, 0.6667, 0.1276], ["N", 0.3333, 1.0, 0.1276], ["N", 0.1667, 0.1667, 0.1276], ["N", 0.3333, 0.5, 0.1276], ["N", 0.5, 0.8333, 0.1276], ["N", 0.5, 0.3333, 0.1276], ["N", 0.6667, 0.6667, 0.1276], ["N", 0.8333, 1.0, 0.1276], ["N", 0.6667, 0.1667, 0.1276], ["N", 0.8333, 0.5, 0.1276], ["N", 0.0, 0.8333, 0.1276], ["N", 1.0, 0.3333, 0.1276], ["Ga", 0.1667, 0.6667, 0.1703], ["Ga", 0.3333, 1.0, 0.1703], ["Ga", 0.1667, 0.1667, 0.1703], ["Ga", 0.3333, 0.5, 0.1703], ["Ga", 0.5, 0.8333, 0.1703], ["Ga", 0.5, 0.3333, 0.1703], ["Ga", 0.6667, 0.6667, 0.1703], ["Ga", 0.8333, 1.0, 0.1703], ["Ga", 0.6667, 0.1667, 0.1703], ["Ga", 0.8333, 0.5, 0.1703], ["Ga", 0.0, 0.8333, 0.1703], ["Ga", 1.0, 0.3333, 0.1703], ["N", 0.0, 0.5, 0.1843], ["N", 0.1667, 0.8333, 0.1843], ["N", 0.0, 0.0, 0.1843], ["N", 0.1667, 0.3333, 0.1843], ["N", 0.3333, 0.6667, 0.1843], ["N", 0.3333, 0.1667, 0.1843], ["N", 0.5, 0.5, 0.1843], ["N", 0.6667, 0.8333, 0.1843], ["N", 0.5, 0.0, 0.1843], ["N", 0.6667, 0.3333, 0.1843], ["N", 0.8333, 0.6667, 0.1843], ["N", 0.8333, 0.1667, 0.1843], ["Ga", 0.0, 0.5, 0.2271], ["Ga", 0.1667, 0.8333, 0.2271], ["Ga", 0.0, 0.0, 0.2271], ["Ga", 0.1667, 0.3333, 0.2271], ["Ga", 0.3333, 0.6667, 0.2271], ["Ga", 0.3333, 0.1667, 0.2271], ["Ga", 0.5, 0.5, 0.2271], ["Ga", 0.6667, 0.8333, 0.2271], ["Ga", 0.5, 0.0, 0.2271], ["Ga", 0.6667, 0.3333, 0.2271], ["Ga", 0.8333, 0.6667, 0.2271], ["Ga", 0.8333, 0.1667, 0.2271], ["N", 0.1667, 0.6667, 0.2411], ["N", 0.3333, 1.0, 0.2411], ["N", 0.1667, 0.1667, 0.2411], ["N", 0.3333, 0.5, 0.2411], ["N", 0.5, 0.8333, 0.2411], ["N", 0.5, 0.3333, 0.2411], ["N", 0.6667, 0.6667, 0.2411], ["N", 0.8333, 1.0, 0.2411], ["N", 0.6667, 0.1667, 0.2411], ["N", 0.8333, 0.5, 0.2411], ["N", 0.0, 0.8333, 0.2411], ["N", 1.0, 0.3333, 0.2411], ["H", 0.3333, 1.0, 0.2634], ["H", 0.1667, 0.1667, 0.2634], ["H", 0.3333, 0.5, 0.2634], ["H", 0.5, 0.8333, 0.2634], ["H", 0.6667, 0.6667, 0.2634], ["H", 0.6667, 0.1667, 0.2634], ["H", 0.8333, 0.5, 0.2634], ["H", 0.0, 0.8333, 0.2634], ["H", 1.0, 0.3333, 0.2634], ["O", 0.9917, 0.506, 0.9595], ["Er", 0.2646, 0.1912, 0.7986], ["Er", 0.9159, 0.6339, 0.7413], ["O", 0.1524, 0.3327, 0.9608], ["Nb", 0.0549, 0.8467, 0.7914], ["O", 0.1755, 0.4783, 0.7014], ["Er", 0.8358, 0.8473, 0.9341], ["O", 0.3353, 0.1707, 0.6514], ["O", 0.0244, 0.019, 0.6571], ["O", 0.9961, 0.84, 0.8307], ["O", 0.0357, 0.5863, 0.9007], ["O", 0.6833, 0.1775, 0.7677], ["O", 0.6579, 0.8239, 0.9585], ["Er", 0.0385, 0.2021, 0.6787], ["Nb", 0.4924, 0.3262, 0.9346], ["O", 0.1929, 0.5336, 0.7824], ["O", 0.6179, 0.288, 0.6549], ["O", 0.2771, 0.5828, 0.8897], ["Er", 0.4865, 0.8007, 0.93], ["O", 0.7476, 0.9182, 0.7761], ["O", 0.5515, 0.4742, 0.7987], ["Nb", 0.3438, 0.5262, 0.7968], ["O", 0.3873, 0.8484, 0.891], ["Er", 0.2848, 0.3923, 0.8732], ["O", 0.1733, 0.8791, 0.876], ["O", 0.2329, 0.1291, 0.8549], ["O", 0.2826, 0.3631, 0.7678], ["O", 0.2706, 0.3795, 0.8247], ["O", 0.3992, 0.2017, 0.7609], ["Nb", 0.6657, 0.1414, 0.9324], ["O", 0.8689, 0.7746, 0.7113], ["O", 0.7122, 0.7503, 0.847], ["Er", 0.6767, 0.7117, 0.8003], ["O", 0.966, 0.2513, 0.79], ["O", 0.963, 0.0604, 0.8411], ["O", 0.93, 0.432, 0.7522], ["O", 0.7234, 0.9206, 0.7127], ["Nb", 0.8799, 0.0738, 0.8069], ["O", 0.4566, 0.2047, 0.8205], ["Er", 0.135, 0.4759, 0.9308], ["O", 0.6317, 0.2371, 0.8585], ["O", 0.9952, 0.4833, 0.6528], ["Er", 0.6918, 0.0524, 0.6814], ["O", 0.4405, 0.9149, 0.76], ["O", 0.4457, 0.9468, 0.8399], ["O", 0.5248, 0.4624, 0.8587], ["O", 0.5172, 0.9921, 0.9576], ["O", 0.503, 0.6276, 0.7662], ["O", 0.4838, 0.6608, 0.7052], ["Er", 0.5561, 0.8223, 0.7443], ["O", 0.8505, 0.7144, 0.6544], ["Nb", 0.4548, 0.1361, 0.6738], ["Nb", 0.0658, 0.9714, 0.8637], ["Nb", 0.6792, 0.6274, 0.8795], ["O", 0.9338, 0.353, 0.8468], ["Nb", 0.1943, 0.6984, 0.8768], ["O", 0.6576, 0.0113, 0.906], ["O", 0.1162, 0.3075, 0.9026], ["O", 0.3296, 0.1774, 0.9589], ["O", 0.4929, 0.0056, 0.6546], ["O", 0.6391, 0.4678, 0.9107], ["O", 0.3781, 0.3747, 0.7054], ["O", 0.8471, 0.6885, 0.9602], ["Er", 0.6964, 0.7375, 0.6811], ["O", 0.0347, 0.6718, 0.7845], ["O", 0.0872, 0.8857, 0.7465], ["O", 0.8045, 0.1662, 0.9595], ["Nb", 0.3619, 0.5009, 0.6822], ["Er", 0.9876, 0.4717, 0.8043], ["Nb", 0.1368, 0.6099, 0.675], ["Er", 0.3149, 0.9992, 0.7425], ["Er", 0.5123, 0.0504, 0.7997], ["O", 0.3107, 0.6463, 0.6554], ["O", 0.7584, 0.4054, 0.8083], ["Er", 0.5618, 0.8557, 0.8563], ["O", 0.4989, 0.4632, 0.9602], ["O", 0.0269, 0.0307, 0.7869], ["Er", 0.913, 0.9463, 0.7422], ["O", 0.5709, 0.1542, 0.7091], ["O", 0.8621, 0.1708, 0.6532], ["O", 0.8492, 0.7113, 0.9002], ["O", 0.6719, 0.8758, 0.6533], ["O", 0.8505, 0.7441, 0.7738], ["O", 0.5948, 0.7194, 0.8989], ["O", 0.9978, 0.0026, 0.9604], ["Nb", 0.8103, 0.367, 0.8699], ["O", 0.511, 0.546, 0.6544], ["O", 0.7794, 0.5157, 0.8586], ["Nb", 0.7454, 0.2876, 0.7361], ["Er", 0.4032, 0.0571, 0.8724], ["O", 0.352, 0.2948, 0.9069], ["Er", 0.8509, 0.5371, 0.9315], ["Nb", 0.6061, 0.3862, 0.8284], ["O", 0.5119, 0.1652, 0.9144], ["Er", 0.4888, 0.4127, 0.7477], ["O", 0.1456, 0.6353, 0.8403], ["O", 0.6584, 0.3238, 0.9583], ["O", 0.2498, 0.9751, 0.7939], ["O", 0.7014, 0.0182, 0.8233], ["O", 0.4636, 0.6845, 0.821], ["O", 0.7003, 0.4408, 0.7346], ["Er", 0.1479, 0.1757, 0.9326], ["O", 0.8466, 0.2316, 0.7115], ["O", 0.0069, 0.9961, 0.9002], ["O", 0.0703, 0.6757, 0.7053], ["O", 0.2103, 0.3574, 0.6534], ["Er", 0.0506, 0.8568, 0.6809], ["O", 0.1541, 0.7764, 0.6524], ["O", 0.315, 0.6538, 0.9567], ["Er", 0.0852, 0.3498, 0.746], ["O", 0.2846, 0.0049, 0.6962], ["O", 0.0447, 0.1568, 0.7244], ["O", 0.8094, 0.3221, 0.9101]]}, "definitions": "The barrier for holes is the channel's valence edge less the insulator's, and that for electrons is the insulator's conduction edge less the channel's. By our own rule, the glass's valence edge passes over one filled level for every 20 anions, which in oxides usually puts it 0.2 to 0.7 eV under the highest, and with nitrogen can put it further. Its conduction edge passes over up to as many empty levels that are spread over fewer than ten atoms.", "run_times": ["r²SCAN and HSE06 on the channel's crystal in our DFT code (4 atoms): 11 s on 16 vCPUs (Intel Xeon).", "melt, quench and vibrations of the glass with PET-MAD, 6 runs (99 atoms): 992 to 2,217 s each on 4 vCPUs (AMD EPYC, Intel Xeon).", "r²SCAN relaxation of the glass in our DFT code, 6 runs (99 atoms): 224 to 645 s each on 16 vCPUs (AMD EPYC, Intel Xeon).", "levels of the glass in our DFT code, once with HSE06 and twice with dielectric-dependent PBE0, 6 runs (99 atoms): 274 to 378 s each on 16 vCPUs (AMD EPYC).", "melt and quench of the insulator on the channel with PET-MAD, 10 runs (281 atoms): 888 to 5,914 s each on 16 vCPUs (AMD EPYC, Intel Xeon).", "r²SCAN relaxation of the stack in our DFT code, 10 runs (371 atoms): 535 to 1,474 s each on 16 vCPUs (AMD EPYC, Intel Xeon)."]}